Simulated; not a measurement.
{"formula": "MgFePd4Ga2", "space_group": "P4/mmm", "property": "Bader charges", "method": {"name": "r²SCAN, with Bader's analysis of the density", "program": "our DFT code", "known_error": "In our tests on over 100 crystals, our DFT code's and VASP's mean charges of an element differed by 0.01 e in the median, and by about 0.3 e at most, in perchlorates, where our DFT code's match a calculation with all the electrons."}, "notes": ["Sites are numbered by element in the order of the structure's list, and are given only where an element's atoms differ by 0.05 e or more.", "A Bader charge is not an oxidation state: in a salt it's usually smaller, and in an alloy it also counts how the atoms share the space.", "Our own script averages the atoms' charges, and gives any maximum of the density on a bond between two like atoms of a non-metal or metalloid to those atoms.", "Electrons between the atoms, as in an electride, count as an atom's unless the density has a maximum there.", "The remaining notes are on the crystal's structure and ground state.", "r²SCAN puts the magnetic metals Cr, Fe and Co too low in energy beside many of their compounds, so one that has been made can seem unstable, most of all where that element is among its competing phases.", "r²SCAN can give a metal moments that are too large, or that the real one lacks, and can choose the wrong order."], "structure": {"cell": {"a": 4.378, "c": 6.06}, "sites": [["Mg", "1a", 0, 0, 0], ["Fe", "1d", 0.5, 0.5, 0.5], ["Pd", "4i", 0, 0.5, 0.259], ["Ga", "1b", 0, 0, 0.5], ["Ga", "1c", 0.5, 0.5, 0]], "relaxed_in": "r²SCAN", "starting_structure": "a calculated one from the Open Quantum Materials Database"}, "values": {"mean_charges_e": {"Mg": 1.61, "Fe": 0.72, "Pd": -0.79, "Ga": 0.41}, "charges_of_unlike_sites_e": {"Ga1": 0.5, "Ga2": 0.33}, "mean_basin_volumes_Å3": {"Mg": 5.2, "Fe": 10.8, "Pd": 18.5, "Ga": 13.1}}, "ground_state": {"method": "r²SCAN", "program": "our DFT code", "energy_above_hull_meV_per_atom": 56, "magnetic_order": "antiferromagnetic"}, "run_times": {"this_property": ["Our DFT code, r²SCAN single point with Bader charges (16 atoms, 384 k-points, spin-polarised): 34 s on 16 vCPUs (Intel Xeon)."]}}